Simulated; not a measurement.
{"material": "AlP₀.₅Sb₀.₅/Zn₀.₆₂₅Cd₀.₃₇₅Se on AlP₀.₅Sb₀.₅(110)", "family": "junctions between semiconductors of different families", "design": {"substrate": "AlP0.5Sb0.5", "face": "110", "first": "AlP0.5Sb0.5", "second": "Zn0.625Cd0.375Se"}, "junction": "AlP₀.₅Sb₀.₅/Zn₀.₆₂₅Cd₀.₃₇₅Se on AlP₀.₅Sb₀.₅(110)", "substrate": "AlP0.5Sb0.5", "face": "110", "method": "VASP 6.6.1, with our DFT code for an unfolding. Each layer is strained to the substrate's lattice and relaxed in r²SCAN+rVV10. Its band edges are HSE06's, plus the shift that spin–orbit coupling gives the valence edge in r²SCAN. A superlattice of the two, relaxed in r²SCAN, lines them up. An alloy's conduction edge is the centre of its lowest unfolded valley. In the first layer, high levels have a lower weight in that centre, which falls to nothing between 1.2 and 1.6 eV above the mean energy of the lower half of the valley's weight. In both layers, the small cell gives only each valley's mean over its equivalent points, which is split as the same strain splits it in the parent crystals, by their HSE06 runs. A parent with no gap, or with no run under this sign of strain, takes a similar crystal's splitting. An alloy's valence edge comes from the centre of its cell's three top levels, split again by the standard three-band formula, with its parents' calculated splitting under this strain and the cell's own strength of spin–orbit coupling. In the first layer, our DFT code unfolded the small cell's top levels in HSE06, to see which belong to Γ. In the first layer, the highest three do.", "check_against_measurements": {"summary": "Against 14 measured junctions between families, the barrier for holes missed by 0.38 eV on average and by up to 0.75. Ten have germanium or its tin alloy as one side, six of them from one laboratory, and all ten steps came out too large in size. Only two join a III–V to a II–VI, and both came out about 0.2 eV too small. The other two, with silicon and copper chloride, came out 0.6 eV too small, and silicon-rich layers were left out of these rules after that was seen. Ten were measured on (001), where the offset depends on the interface's make-up, and all were calculated on (110). Barriers for electrons missed by 0.34 on average, their changes were no better than predicting none, and the gaps weren't scored.", "properties": {"barrier for holes": {"bar": "missed, with values 0.38 eV off on average against a bar of 0.34, though its error in a change is 0.17 where predicting no change has 0.49", "least_change_taken_as_resolved": "0.65 eV"}}, "failed": {"barrier for electrons": "an error in a change of 0.34 eV, against a bar of 0.17 and 0.33 for predicting no change"}}, "limits": "The atoms are at rest and the interfaces abrupt. Each layer is taken as coherent and uniform, whether or not it could be grown so. This method's gaps are mostly too small, by up to about 0.3 eV in cubic III–V compounds, 0.5 in cubic II–VI ones and 0.9 in ZnO, so it can close a narrow gap that is really open. Real interfaces between families mix and dope each other, which is left out. Against the centre of the top levels in cells of 256 atoms, in r²SCAN without spin–orbit coupling, an alloy's valence edge was mostly within 0.04 eV, but up to 0.12 too low in alloys of very unlike anions, whose highest, partly localised level lay up to 0.18 above it. The small cell also mixes the valleys, so the conduction edge can lie 0.3 eV or more above the cell's lowest level, and is then uncertain by about 0.1. The check against measurements was made without the lower weight of high levels or the parents' splitting of the valleys, so it doesn't test those steps.", "definition": "A barrier is the step in energy that a carrier meets in passing from the first layer into the second, as the mean of the superlattice's two interfaces. For electrons it is the second layer's conduction edge less the first's, and for holes the first layer's valence edge less the second's.", "barriers_eV": {"HSE06": {"electrons": -0.592, "holes": 0.887}, "HSE06 with spin–orbit coupling": {"electrons": -0.592, "holes": 0.901}}, "alignment_as_calculated": "of type II, with electrons in the second layer and holes in the first, whose edges lie 0.95 eV apart, though its smaller barrier is near enough to zero for the method's error to change the type", "first_layer": {"material": "AlP0.5Sb0.5", "cell": "one special quasirandom structure of 32 atoms", "unstrained_a_by_Vegards_law_A": 5.814, "mean_strain_in_plane_percent": 0.0, "strain_along_growth_axis_percent": -0.19, "mean_tensile_stress_in_plane_GPa": 0.4, "mean_bond_lengths_A": {"Al–P": 2.407, "Al–Sb": 2.637}, "band_gap_eV": {"HSE06": 1.675, "HSE06 with spin–orbit coupling": 1.543}, "HSE06_valleys_above_conduction_edge_eV": {"X": [0.0, 0.0, 0.0], "Δ": [0.1, 0.1, 0.1], "L": [0.68, 0.68, 0.68, 0.68], "Γ": [0.98]}, "splitting_of_top_two_valence_bands_from_its_parents_under_this_strain_eV": 0.0, "small_cells_own_highest_level_above_the_valence_edge_eV": 0.145, "structure_before_relaxing": {"cell_A": [[8.222, 0.0, 0.0], [0.0, 11.628, 0.0], [0.0, 0.0, 8.222]], "symbols": ["Al", "P", "Al", "P", "Al", "P", "Al", "P", "Al", "Sb", "Al", "P", "Al", "P", "Al", "Sb", "Al", "Sb", "Al", "P", "Al", "P", "Al", "Sb", "Al", "Sb", "Al", "Sb", "Al", "Sb", "Al", "Sb"], "positions_A": [[0.0, 0.0, 1.028], [0.0, 1.454, 3.083], [2.056, 2.907, 3.083], [2.056, 4.36, 1.028], [0.0, 0.0, 5.139], [0.0, 1.454, 7.194], [2.056, 2.907, 7.194], [2.056, 4.36, 5.139], [0.0, 5.814, 1.028], [0.0, 7.268, 3.083], [2.056, 8.721, 3.083], [2.056, 10.174, 1.028], [0.0, 5.814, 5.139], [0.0, 7.268, 7.194], [2.056, 8.721, 7.194], [2.056, 10.174, 5.139], [4.111, 0.0, 1.028], [4.111, 1.454, 3.083], [6.167, 2.907, 3.083], [6.167, 4.36, 1.028], [4.111, 0.0, 5.139], [4.111, 1.454, 7.194], [6.167, 2.907, 7.194], [6.167, 4.36, 5.139], [4.111, 5.814, 1.028], [4.111, 7.268, 3.083], [6.167, 8.721, 3.083], [6.167, 10.174, 1.028], [4.111, 5.814, 5.139], [4.111, 7.268, 7.194], [6.167, 8.721, 7.194], [6.167, 10.174, 5.139]]}, "structure_after_relaxing": {"cell_A": [[8.222, 0.0, 0.0], [0.0, 11.628, 0.0], [0.0, 0.0, 8.206]], "symbols": ["Al", "P", "Al", "P", "Al", "P", "Al", "P", "Al", "Sb", "Al", "P", "Al", "P", "Al", "Sb", "Al", "Sb", "Al", "P", "Al", "P", "Al", "Sb", "Al", "Sb", "Al", "Sb", "Al", "Sb", "Al", "Sb"], "positions_A": [[0.138, 0.166, 1.008], [0.062, 1.538, 3.019], [1.912, 3.039, 3.068], [2.012, 4.275, 0.986], [0.017, 0.323, 5.128], [0.04, 1.541, 7.224], [2.033, 2.906, 7.203], [1.983, 4.257, 5.18], [0.018, 5.646, 0.888], [0.052, 7.192, 3.043], [2.045, 8.898, 2.886], [1.988, 10.275, 0.948], [0.165, 5.799, 5.297], [0.078, 7.168, 7.248], [1.899, 8.72, 7.337], [2.011, 10.246, 5.167], [3.943, 0.013, 0.862], [4.083, 1.52, 3.044], [6.34, 2.906, 2.904], [6.225, 4.277, 0.964], [4.108, 0.172, 5.328], [4.06, 1.558, 7.253], [6.176, 2.774, 7.323], [6.2, 4.296, 5.157], [4.112, 5.49, 1.009], [4.041, 7.184, 3.019], [6.156, 8.72, 3.087], [6.201, 10.252, 0.973], [3.912, 5.64, 5.132], [4.074, 7.198, 7.226], [6.359, 8.543, 7.192], [6.225, 10.26, 5.199]]}}, "second_layer": {"material": "Zn0.625Cd0.375Se", "cell": "one special quasirandom structure of 32 atoms", "unstrained_a_by_Vegards_law_A": 5.823, "mean_strain_in_plane_percent": -0.15, "strain_along_growth_axis_percent": 0.07, "mean_tensile_stress_in_plane_GPa": -0.1, "mean_bond_lengths_A": {"Cd–Se": 2.626, "Zn–Se": 2.461}, "band_gap_eV": {"HSE06": 1.969, "HSE06 with spin–orbit coupling": 1.852}, "HSE06_valleys_above_conduction_edge_eV": {"Γ": [0.0], "L": [1.51, 1.51, 1.49, 1.49], "X": [1.87, 1.87, 1.86], "Δ": [2.0, 2.0, 1.99]}, "splitting_of_top_two_valence_bands_from_its_parents_under_this_strain_eV": 0.01, "small_cells_own_highest_level_above_the_valence_edge_eV": 0.017, "structure_before_relaxing": {"cell_A": [[8.222, 0.0, 0.0], [0.0, 11.628, 0.0], [0.0, 0.0, 8.243]], "symbols": ["Zn", "Se", "Zn", "Se", "Zn", "Se", "Zn", "Se", "Zn", "Se", "Zn", "Se", "Cd", "Se", "Cd", "Se", "Zn", "Se", "Zn", "Se", "Cd", "Se", "Zn", "Se", "Cd", "Se", "Zn", "Se", "Cd", "Se", "Cd", "Se"], "positions_A": [[0.0, 0.0, 1.03], [0.0, 1.454, 3.091], [2.056, 2.907, 3.091], [2.056, 4.36, 1.03], [0.0, 0.0, 5.152], [0.0, 1.454, 7.212], [2.056, 2.907, 7.212], [2.056, 4.36, 5.152], [0.0, 5.814, 1.03], [0.0, 7.268, 3.091], [2.056, 8.721, 3.091], [2.056, 10.174, 1.03], [0.0, 5.814, 5.152], [0.0, 7.268, 7.212], [2.056, 8.721, 7.212], [2.056, 10.174, 5.152], [4.111, 0.0, 1.03], [4.111, 1.454, 3.091], [6.167, 2.907, 3.091], [6.167, 4.36, 1.03], [4.111, 0.0, 5.152], [4.111, 1.454, 7.212], [6.167, 2.907, 7.212], [6.167, 4.36, 5.152], [4.111, 5.814, 1.03], [4.111, 7.268, 3.091], [6.167, 8.721, 3.091], [6.167, 10.174, 1.03], [4.111, 5.814, 5.152], [4.111, 7.268, 7.212], [6.167, 8.721, 7.212], [6.167, 10.174, 5.152]]}, "structure_after_relaxing": {"cell_A": [[8.222, 0.0, 0.0], [0.0, 11.628, 0.0], [0.0, 0.0, 8.241]], "symbols": ["Zn", "Se", "Zn", "Se", "Zn", "Se", "Zn", "Se", "Zn", "Se", "Zn", "Se", "Cd", "Se", "Cd", "Se", "Zn", "Se", "Zn", "Se", "Cd", "Se", "Zn", "Se", "Cd", "Se", "Zn", "Se", "Cd", "Se", "Cd", "Se"], "positions_A": [[0.0, 0.067, 1.062], [0.0, 1.45, 3.092], [2.019, 2.843, 3.06], [1.939, 4.247, 1.046], [-0.0, 0.06, 5.119], [-0.0, 1.397, 7.212], [2.019, 2.835, 7.249], [2.054, 4.123, 5.145], [-0.0, 5.746, 1.071], [-0.0, 7.348, 2.954], [2.018, 8.795, 3.051], [2.054, 10.339, 1.139], [-0.0, 5.765, 5.073], [-0.0, 7.124, 7.315], [2.008, 8.798, 7.258], [1.938, 10.209, 5.049], [4.111, 0.068, 1.066], [4.111, 1.569, 2.979], [6.203, 2.843, 3.06], [6.283, 4.247, 1.046], [4.111, 0.063, 5.13], [4.111, 1.519, 7.332], [6.203, 2.835, 7.249], [6.169, 4.123, 5.145], [4.111, 5.74, 1.091], [4.111, 7.482, 3.08], [6.204, 8.795, 3.051], [6.168, 10.339, 1.139], [4.111, 5.754, 5.076], [4.111, 7.26, 7.206], [6.214, 8.798, 7.258], [6.285, 10.209, 5.049]]}}, "superlattice_before_relaxing": {"cell_A": [[8.222, 0.0, 0.0], [0.0, 11.628, 0.0], [0.0, 0.0, 32.894]], "symbols": ["Al", "P", "Al", "P", "Al", "P", "Al", "P", "Al", "Sb", "Al", "P", "Al", "P", "Al", "Sb", "Al", "Sb", "Al", "P", "Al", "P", "Al", "Sb", "Al", "Sb", "Al", "Sb", "Al", "Sb", "Al", "Sb", "Al", "P", "Al", "P", "Al", "P", "Al", "P", "Al", "Sb", "Al", "P", "Al", "P", "Al", "Sb", "Al", "Sb", "Al", "P", "Al", "P", "Al", "Sb", "Al", "Sb", "Al", "Sb", "Al", "Sb", "Al", "Sb", "Zn", "Se", "Zn", "Se", "Zn", "Se", "Zn", "Se", "Zn", "Se", "Zn", "Se", "Cd", "Se", "Cd", "Se", "Zn", "Se", "Zn", "Se", "Cd", "Se", "Zn", "Se", "Cd", "Se", "Zn", "Se", "Cd", "Se", "Cd", "Se", "Zn", "Se", "Zn", "Se", "Zn", "Se", "Zn", "Se", "Zn", "Se", "Zn", "Se", "Cd", "Se", "Cd", "Se", "Zn", "Se", "Zn", "Se", "Cd", "Se", "Zn", "Se", "Cd", "Se", "Zn", "Se", "Cd", "Se", "Cd", "Se"], "positions_A": [[0.138, 0.166, 1.008], [0.062, 1.538, 3.019], [1.912, 3.039, 3.068], [2.012, 4.275, 0.986], [0.017, 0.323, 5.128], [0.04, 1.541, 7.224], [2.033, 2.906, 7.203], [1.983, 4.257, 5.18], [0.018, 5.646, 0.888], [0.052, 7.192, 3.043], [2.045, 8.898, 2.886], [1.988, 10.275, 0.948], [0.165, 5.799, 5.297], [0.078, 7.168, 7.248], [1.899, 8.72, 7.337], [2.011, 10.246, 5.167], [3.943, 0.013, 0.862], [4.083, 1.52, 3.044], [6.34, 2.906, 2.904], [6.225, 4.277, 0.964], [4.108, 0.172, 5.328], [4.06, 1.558, 7.253], [6.176, 2.774, 7.323], [6.2, 4.296, 5.157], [4.112, 5.49, 1.009], [4.041, 7.184, 3.019], [6.156, 8.72, 3.087], [6.201, 10.252, 0.973], [3.912, 5.64, 5.132], [4.074, 7.198, 7.226], [6.359, 8.543, 7.192], [6.225, 10.26, 5.199], [0.138, 0.166, 9.214], [0.062, 1.538, 11.225], [1.912, 3.039, 11.274], [2.012, 4.275, 9.192], [0.017, 0.323, 13.334], [0.04, 1.541, 15.43], [2.033, 2.906, 15.409], [1.983, 4.257, 13.386], [0.018, 5.646, 9.094], [0.052, 7.192, 11.25], [2.045, 8.898, 11.092], [1.988, 10.275, 9.154], [0.165, 5.799, 13.503], [0.078, 7.168, 15.454], [1.899, 8.72, 15.543], [2.011, 10.246, 13.373], [3.943, 0.013, 9.068], [4.083, 1.52, 11.25], [6.34, 2.906, 11.111], [6.225, 4.277, 9.171], [4.108, 0.172, 13.534], [4.06, 1.558, 15.46], [6.176, 2.774, 15.53], [6.2, 4.296, 13.363], [4.112, 5.49, 9.215], [4.041, 7.184, 11.225], [6.156, 8.72, 11.294], [6.201, 10.252, 9.179], [3.912, 5.64, 13.338], [4.074, 7.198, 15.432], [6.359, 8.543, 15.398], [6.225, 10.26, 13.405], [0.0, 0.067, 17.475], [0.0, 1.45, 19.504], [2.019, 2.843, 19.472], [1.939, 4.247, 17.459], [8.222, 0.06, 21.532], [0.0, 1.397, 23.625], [2.019, 2.835, 23.662], [2.054, 4.123, 21.557], [8.222, 5.746, 17.483], [0.0, 7.348, 19.367], [2.018, 8.795, 19.464], [2.054, 10.339, 17.551], [0.0, 5.765, 21.486], [0.0, 7.124, 23.728], [2.008, 8.798, 23.67], [1.938, 10.209, 21.462], [4.111, 0.068, 17.479], [4.111, 1.569, 19.392], [6.203, 2.843, 19.472], [6.283, 4.247, 17.459], [4.111, 0.063, 21.543], [4.111, 1.519, 23.745], [6.203, 2.835, 23.662], [6.169, 4.123, 21.557], [4.111, 5.74, 17.503], [4.111, 7.482, 19.493], [6.204, 8.795, 19.464], [6.168, 10.339, 17.551], [4.111, 5.754, 21.489], [4.111, 7.26, 23.619], [6.214, 8.798, 23.67], [6.285, 10.209, 21.462], [0.0, 0.067, 25.716], [0.0, 1.45, 27.745], [2.019, 2.843, 27.713], [1.939, 4.247, 25.7], [8.222, 0.06, 29.773], [0.0, 1.397, 31.866], [2.019, 2.835, 31.903], [2.054, 4.123, 29.798], [8.222, 5.746, 25.724], [0.0, 7.348, 27.607], [2.018, 8.795, 27.705], [2.054, 10.339, 25.792], [0.0, 5.765, 29.727], [0.0, 7.124, 31.969], [2.008, 8.798, 31.911], [1.938, 10.209, 29.702], [4.111, 0.068, 25.72], [4.111, 1.569, 27.632], [6.203, 2.843, 27.713], [6.283, 4.247, 25.7], [4.111, 0.063, 29.784], [4.111, 1.519, 31.985], [6.203, 2.835, 31.903], [6.169, 4.123, 29.798], [4.111, 5.74, 25.744], [4.111, 7.482, 27.734], [6.204, 8.795, 27.705], [6.168, 10.339, 25.792], [4.111, 5.754, 29.73], [4.111, 7.26, 31.86], [6.214, 8.798, 31.911], [6.285, 10.209, 29.702]]}, "superlattice_after_relaxing": {"cell_A": [[8.222, 0.0, 0.0], [0.0, 11.628, 0.0], [0.0, 0.0, 32.894]], "symbols": ["Al", "P", "Al", "P", "Al", "P", "Al", "P", "Al", "Sb", "Al", "P", "Al", "P", "Al", "Sb", "Al", "Sb", "Al", "P", "Al", "P", "Al", "Sb", "Al", "Sb", "Al", "Sb", "Al", "Sb", "Al", "Sb", "Al", "P", "Al", "P", "Al", "P", "Al", "P", "Al", "Sb", "Al", "P", "Al", "P", "Al", "Sb", "Al", "Sb", "Al", "P", "Al", "P", "Al", "Sb", "Al", "Sb", "Al", "Sb", "Al", "Sb", "Al", "Sb", "Zn", "Se", "Zn", "Se", "Zn", "Se", "Zn", "Se", "Zn", "Se", "Zn", "Se", "Cd", "Se", "Cd", "Se", "Zn", "Se", "Zn", "Se", "Cd", "Se", "Zn", "Se", "Cd", "Se", "Zn", "Se", "Cd", "Se", "Cd", "Se", "Zn", "Se", "Zn", "Se", "Zn", "Se", "Zn", "Se", "Zn", "Se", "Zn", "Se", "Cd", "Se", "Cd", "Se", "Zn", "Se", "Zn", "Se", "Cd", "Se", "Zn", "Se", "Cd", "Se", "Zn", "Se", "Cd", "Se", "Cd", "Se"], "positions_A": [[0.125, 0.215, 1.148], [0.049, 1.676, 3.067], [1.915, 3.164, 3.124], [2.024, 4.342, 1.032], [0.008, 0.43, 5.156], [0.034, 1.649, 7.245], [2.031, 3.014, 7.235], [1.979, 4.381, 5.226], [0.005, 5.626, 0.968], [0.055, 7.286, 3.049], [2.046, 8.997, 2.936], [2.015, 10.431, 1.068], [0.163, 5.924, 5.327], [0.074, 7.287, 7.282], [1.896, 8.834, 7.376], [2.001, 10.351, 5.21], [3.963, 0.108, 1.037], [4.083, 1.668, 3.141], [6.324, 3.038, 2.922], [6.196, 4.349, 0.945], [4.108, 0.262, 5.38], [4.06, 1.663, 7.29], [6.173, 2.888, 7.343], [6.204, 4.421, 5.181], [4.102, 5.583, 0.962], [4.038, 7.279, 2.976], [6.154, 8.804, 3.116], [6.182, 10.365, 1.037], [3.912, 5.754, 5.12], [4.071, 7.315, 7.217], [6.357, 8.661, 7.241], [6.225, 10.353, 5.231], [0.133, 0.273, 9.229], [0.059, 1.672, 11.212], [1.912, 3.168, 11.298], [2.011, 4.392, 9.214], [0.007, 0.437, 13.284], [0.019, 1.565, 15.39], [2.025, 2.899, 15.363], [1.973, 4.371, 13.432], [0.014, 5.759, 9.12], [0.055, 7.29, 11.286], [2.046, 8.997, 11.119], [1.988, 10.386, 9.191], [0.148, 5.926, 13.56], [0.039, 7.31, 15.497], [1.899, 8.771, 15.482], [2.002, 10.374, 13.376], [3.943, 0.125, 9.107], [4.077, 1.644, 11.274], [6.332, 3.03, 11.13], [6.22, 4.394, 9.188], [4.109, 0.281, 13.542], [4.086, 1.617, 15.481], [6.188, 2.804, 15.492], [6.202, 4.41, 13.397], [4.11, 5.606, 9.209], [4.032, 7.271, 11.239], [6.149, 8.802, 11.363], [6.195, 10.352, 9.249], [3.917, 5.745, 13.373], [4.101, 7.374, 15.398], [6.351, 8.727, 15.485], [6.229, 10.382, 13.454], [0.01, 0.078, 17.234], [0.003, 1.29, 19.422], [2.016, 2.687, 19.413], [1.92, 4.205, 17.446], [8.233, -0.043, 21.492], [0.005, 1.278, 23.605], [2.019, 2.719, 23.63], [2.056, 3.977, 21.501], [8.24, 5.832, 17.318], [0.001, 7.252, 19.355], [2.019, 8.693, 19.421], [2.028, 10.214, 17.443], [0.003, 5.625, 21.439], [0.006, 6.995, 23.678], [2.011, 8.68, 23.626], [1.946, 10.108, 21.42], [4.099, 0.046, 17.227], [4.118, 1.414, 19.292], [6.216, 2.693, 19.463], [6.322, 4.202, 17.509], [4.114, -0.029, 21.493], [4.111, 1.403, 23.714], [6.208, 2.714, 23.662], [6.17, 3.981, 21.542], [4.123, 5.7, 17.518], [4.116, 7.395, 19.563], [6.209, 8.706, 19.421], [6.195, 10.205, 17.434], [4.111, 5.616, 21.512], [4.112, 7.135, 23.631], [6.218, 8.671, 23.606], [6.289, 10.118, 21.415], [0.005, -0.052, 25.703], [0.004, 1.306, 27.756], [2.02, 2.705, 27.69], [1.942, 4.12, 25.677], [8.24, -0.076, 29.809], [0.025, 1.412, 31.884], [2.017, 2.928, 32.036], [2.054, 3.991, 29.771], [8.231, 5.629, 25.685], [0.002, 7.244, 27.559], [2.02, 8.691, 27.688], [2.057, 10.215, 25.763], [0.007, 5.612, 29.63], [0.054, 6.999, 31.882], [2.024, 8.779, 32.067], [1.948, 10.054, 29.734], [4.111, -0.05, 25.689], [4.115, 1.43, 27.619], [6.208, 2.708, 27.704], [6.29, 4.124, 25.695], [4.109, -0.066, 29.787], [4.077, 1.506, 31.944], [6.198, 2.882, 32.009], [6.165, 3.999, 29.778], [4.114, 5.617, 25.755], [4.117, 7.378, 27.734], [6.21, 8.7, 27.647], [6.17, 10.221, 25.727], [4.101, 5.616, 29.688], [4.057, 7.027, 31.912], [6.19, 8.614, 31.869], [6.286, 10.076, 29.664]]}, "run_times": ["HSE06 levels of the 32-atom cell in our DFT code (32 atoms): 10 s on 16 vCPUs (AMD EPYC)."]}